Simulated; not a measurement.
{"material": "amorphous Al₀.₆Si₀.₄O₁.₀₃N₀.₄₄ on InP", "family": "amorphous insulators on silicon, germanium and other cubic channels", "design": {"channel": "InP", "host": "Al", "guest": "Si", "share": 0.4, "nitrogen": 0.3}, "what": "one cell of amorphous Al₀.₆Si₀.₄O₁.₀₃N₀.₄₄", "formula": "Al30N22O52Si20", "method": "Quenched from the melt with the learned potential PET-MAD, which also gave the vibrations, and relaxed with its cell in r²SCAN (our DFT code). The gap with vibrations is from one snapshot, so its difference from the gap at rest is noisy. A gap is at Γ. It passes over one filled level for every 20 anions, and up to as many empty ones that are spread over fewer than ten atoms. The optical permittivity is from r²SCAN in VASP.", "check_against_measurements": {"summary": "This method failed its check, against internal photoemission from one group on 12 channels and photoemission from seven groups on silicon. Between channels, a change in the insulator's conduction edge over the channel's valence edge was 0.68 eV off (root mean square), where 0.5 was allowed and predicting no change gives 0.70. A change of insulator was 0.69 eV off for electrons, against 0.64, and 0.87 for holes, against 0.92. Without silica, both were about twice as far off as predicting no change. Against internal photoemission, the conduction edges of insulators other than silica lay 0.5 eV too low on silicon, on average, and 0.5 eV too high on germanium. Barriers for holes were 0.7 eV too high on average, and Al₂O₃'s and HfO₂'s on silicon 0.9 to 2.3 eV too high. Nine of the alloy channels weren't compared, SiGe among them. The channel's gap, which the barrier for electrons subtracts, is unchecked, as are the density, the permittivity and the bonds.", "properties": {}}, "caveats": ["By our own rule, a cell is partly crystallised if its cations' strongest Bragg peak is over half a perfect crystal's. Glassy ones have 0.15 to 0.4 of it, and some lie between.", "The hybrid's gaps of these glasses can miss those of real films by about 2 eV either way. Silica's is 9.9 eV against a measured 8.9 (Afanas'ev and Stesmans, 2000)."], "quench_ps": 13.8, "partly_crystallised": false, "density_g_cm3": 2.508, "optical_permittivity_zz": 2.67, "gap_ev": {"r2scan": 3.729, "hse06": 4.671, "dielectric_dependent_pbe0": 6.538, "dielectric_dependent_pbe0_with_vibrations": 6.638}, "cations": {"Al": {"anions_around": 4.167, "median_bond_angstrom": 1.823}, "Si": {"anions_around": 4.0, "median_bond_angstrom": 1.677}}, "largest_force_left_ev_angstrom": 0.016, "structure_from_learned_potential": {"lattice_angstrom": [[11.845, 0.0, 0.0], [0.0, 11.845, 0.0], [0.0, 0.0, 11.845]], "sites_fractional": [["Al", 0.8354, 0.3145, 0.324], ["O", 0.4733, 0.4087, 0.6811], ["O", 0.599, 0.9014, 0.745], ["O", 0.1244, 0.152, 0.8702], ["Si", 0.3011, 0.4445, 0.3756], ["Al", 0.908, 0.6484, 0.072], ["O", 0.2182, 0.2112, 0.645], ["Si", 0.2625, 0.0949, 0.3441], ["Si", 0.6565, 0.2396, 0.9194], ["Al", 0.3147, 0.8273, 0.2525], ["Si", 0.579, 0.0169, 0.0294], ["O", 0.6238, 0.496, 0.2202], ["O", 0.2391, 0.9781, 0.2672], ["O", 0.4112, 0.6704, 0.9884], ["O", 0.3811, 0.1409, 0.2966], ["Al", 0.6678, 0.6564, 0.0048], ["Al", 0.3136, 0.579, 0.1799], ["N", 0.2036, 0.4129, 0.4755], ["Al", 0.0513, 0.0403, 0.7858], ["Si", 0.3629, 0.7271, 0.6612], ["N", 0.8324, 0.2113, 0.5746], ["Si", 0.1175, 0.9293, 0.2229], ["O", 0.1599, 0.2445, 0.0956], ["N", 0.3152, 0.0775, 0.9768], ["N", 0.0368, 0.1393, 0.5086], ["O", 0.2481, 0.5638, 0.3144], ["O", 0.7005, 0.3126, 0.0265], ["Si", 0.1027, 0.6085, 0.0066], ["O", 0.7623, 0.6625, 0.3293], ["N", 0.3704, 0.2581, 0.8521], ["Si", 0.4899, 0.5867, 0.4688], ["N", 0.5631, 0.6922, 0.3926], ["O", 0.7352, 0.0036, 0.6363], ["Al", 0.1749, 0.121, 0.0165], ["O", 0.2547, 0.8398, 0.9231], ["O", 0.4059, 0.6443, 0.5586], ["O", 0.6417, 0.7258, 0.8809], ["N", 0.3811, 0.8535, 0.3827], ["O", 0.8895, 0.184, 0.3036], ["Al", 0.3594, 0.934, 0.5144], ["Si", 0.9604, 0.2613, 0.5414], ["N", 0.9342, 0.369, 0.4417], ["N", 0.7484, 0.4137, 0.6569], ["Si", 0.1626, 0.0985, 0.5727], ["Al", 0.7787, 0.2717, 0.7013], ["Al", 0.7116, 0.6704, 0.4809], ["Si", 0.4153, 0.1779, 0.9658], ["Al", 0.7339, 0.8557, 0.135], ["Al", 0.3175, 0.715, 0.8729], ["Si", 0.9044, 0.6427, 0.3619], ["O", 0.0745, 0.3926, 0.2506], ["O", 0.9224, 0.0547, 0.7186], ["O", 0.3062, 0.8373, 0.6108], ["N", 0.556, 0.1351, 0.9479], ["O", 0.9347, 0.7739, 0.3926], ["Al", 0.1083, 0.6458, 0.267], ["O", 0.2122, 0.3905, 0.7514], ["O", 0.361, 0.8748, 0.1202], ["Al", 0.5772, 0.3942, 0.3241], ["Al", 0.2591, 0.5155, 0.8036], ["O", 0.7778, 0.569, 0.0538], ["N", 0.6185, 0.7411, 0.1322], ["O", 0.7097, 0.7836, 0.5734], ["O", 0.3941, 0.6976, 0.2084], ["Al", 0.4703, 0.7734, 0.0936], ["Al", 0.6357, 0.6449, 0.2533], ["O", 0.2698, 0.6434, 0.7294], ["Al", 0.8056, 0.434, 0.5122], ["Al", 0.1187, 0.8612, 0.9764], ["N", 0.0316, 0.736, 0.9869], ["O", 0.7033, 0.9768, 0.0589], ["O", 0.2869, 0.3567, 0.267], ["O", 0.8385, 0.3961, 0.195], ["Si", 0.4721, 0.1777, 0.2004], ["O", 0.0283, 0.3339, 0.6367], ["Si", 0.4487, 0.5349, 0.9933], ["O", 0.2097, 0.5964, 0.9169], ["Al", 0.6089, 0.4563, 0.6517], ["Al", 0.7841, 0.036, 0.7824], ["N", 0.2663, 0.0546, 0.4827], ["Si", 0.647, 0.8979, 0.6157], ["Si", 0.4567, 0.361, 0.8081], ["O", 0.8393, 0.5816, 0.4866], ["O", 0.8643, 0.9744, 0.4578], ["Al", 0.0088, 0.1161, 0.3498], ["O", 0.6073, 0.5577, 0.5431], ["Al", 0.97, 0.4616, 0.1617], ["Al", 0.1709, 0.3523, 0.6097], ["O", 0.0422, 0.5901, 0.4], ["Al", 0.8668, 0.0609, 0.5734], ["N", 0.4465, 0.4693, 0.3978], ["Al", 0.9047, 0.8444, 0.9277], ["O", 0.1787, 0.6172, 0.1261], ["O", 0.8306, 0.7806, 0.0447], ["N", 0.0052, 0.9695, 0.2903], ["O", 0.3813, 0.4824, 0.0955], ["Al", 0.2287, 0.237, 0.7946], ["O", 0.5827, 0.3404, 0.8512], ["O", 0.7873, 0.8844, 0.2659], ["Al", 0.7171, 0.4373, 0.1042], ["O", 0.5214, 0.0559, 0.152], ["O", 0.7118, 0.3791, 0.3979], ["O", 0.3996, 0.4821, 0.8691], ["N", 0.5065, 0.897, 0.9639], ["Si", 0.1717, 0.2887, 0.2251], ["N", 0.001, 0.515, 0.0219], ["O", 0.125, 0.9692, 0.0848], ["N", 0.9552, 0.6149, 0.2217], ["Al", 0.356, 0.9361, 0.9866], ["O", 0.8037, 0.9138, 0.8564], ["O", 0.1592, 0.7941, 0.2449], ["Al", 0.0654, 0.4425, 0.406], ["O", 0.1443, 0.0136, 0.6771], ["O", 0.0271, 0.9349, 0.8883], ["O", 0.5569, 0.2648, 0.2609], ["N", 0.4371, 0.7527, 0.7805], ["Si", 0.8929, 0.8993, 0.3501], ["O", 0.4182, 0.2417, 0.0897], ["Si", 0.5502, 0.8189, 0.8413], ["Si", 0.5082, 0.822, 0.4215], ["N", 0.1507, 0.1772, 0.3096], ["O", 0.5822, 0.529, 0.9974], ["N", 0.748, 0.1846, 0.8234], ["N", 0.5319, 0.9121, 0.5273]]}, "structure_after_r2scan": {"lattice_angstrom": [[11.926, -0.102, -0.028], [-0.102, 11.736, -0.132], [-0.028, -0.132, 11.88]], "sites_fractional": [["Al", 0.8348, 0.3124, 0.3232], ["O", 0.4748, 0.4055, 0.6796], ["O", 0.604, 0.9021, 0.7515], ["O", 0.1278, 0.1497, 0.8678], ["Si", 0.2999, 0.447, 0.3756], ["Al", 0.9072, 0.647, 0.0715], ["O", 0.2175, 0.211, 0.6431], ["Si", 0.2623, 0.0976, 0.3435], ["Si", 0.6554, 0.2394, 0.9173], ["Al", 0.315, 0.829, 0.2527], ["Si", 0.5792, 0.0182, 0.0303], ["O", 0.6241, 0.4963, 0.2218], ["O", 0.2391, 0.9778, 0.2673], ["O", 0.4105, 0.6713, 0.9871], ["O", 0.3798, 0.1448, 0.2951], ["Al", 0.6656, 0.6539, 0.0054], ["Al", 0.3105, 0.5775, 0.1795], ["N", 0.2033, 0.4152, 0.4753], ["Al", 0.0536, 0.0358, 0.7829], ["Si", 0.3632, 0.7294, 0.6622], ["N", 0.835, 0.2107, 0.5775], ["Si", 0.1177, 0.928, 0.2221], ["O", 0.1586, 0.2451, 0.0943], ["N", 0.3152, 0.0768, 0.9776], ["N", 0.0366, 0.14, 0.5072], ["O", 0.2481, 0.5664, 0.3158], ["O", 0.6987, 0.3126, 0.0265], ["Si", 0.1003, 0.605, 0.0063], ["O", 0.7617, 0.6617, 0.3314], ["N", 0.3717, 0.2553, 0.8505], ["Si", 0.4912, 0.5882, 0.4691], ["N", 0.5633, 0.6935, 0.3933], ["O", 0.7375, 0.0032, 0.6388], ["Al", 0.1761, 0.1209, 0.0142], ["O", 0.255, 0.8383, 0.9251], ["O", 0.4092, 0.6469, 0.5592], ["O", 0.6391, 0.7248, 0.8838], ["N", 0.3846, 0.8571, 0.3821], ["O", 0.8909, 0.1826, 0.3011], ["Al", 0.3583, 0.936, 0.5153], ["Si", 0.9604, 0.2626, 0.5415], ["N", 0.9333, 0.3689, 0.4422], ["N", 0.7473, 0.4149, 0.6557], ["Si", 0.161, 0.0975, 0.5697], ["Al", 0.7771, 0.2731, 0.7012], ["Al", 0.7126, 0.6699, 0.4811], ["Si", 0.4163, 0.1776, 0.965], ["Al", 0.7347, 0.8578, 0.1325], ["Al", 0.3184, 0.715, 0.8727], ["Si", 0.9043, 0.643, 0.362], ["O", 0.0725, 0.3923, 0.2509], ["O", 0.9251, 0.0538, 0.719], ["O", 0.3063, 0.8381, 0.6105], ["N", 0.5552, 0.1337, 0.9466], ["O", 0.9346, 0.7759, 0.3944], ["Al", 0.1072, 0.6442, 0.2672], ["O", 0.2139, 0.388, 0.7514], ["O", 0.3622, 0.8757, 0.1222], ["Al", 0.5785, 0.3957, 0.3256], ["Al", 0.2591, 0.5153, 0.8031], ["O", 0.7749, 0.5684, 0.055], ["N", 0.6185, 0.7422, 0.1331], ["O", 0.7085, 0.7822, 0.5773], ["O", 0.3931, 0.6979, 0.2071], ["Al", 0.4709, 0.7747, 0.0951], ["Al", 0.6363, 0.6474, 0.2537], ["O", 0.2711, 0.6424, 0.7292], ["Al", 0.8065, 0.4349, 0.513], ["Al", 0.1199, 0.8588, 0.9749], ["N", 0.031, 0.7337, 0.9889], ["O", 0.7023, 0.9801, 0.0613], ["O", 0.2845, 0.3596, 0.2647], ["O", 0.8372, 0.3943, 0.1962], ["Si", 0.471, 0.1797, 0.1995], ["O", 0.0306, 0.339, 0.6345], ["Si", 0.4454, 0.5351, 0.9925], ["O", 0.207, 0.5953, 0.916], ["Al", 0.6087, 0.4544, 0.6478], ["Al", 0.788, 0.0363, 0.7841], ["N", 0.2657, 0.056, 0.4807], ["Si", 0.6469, 0.8972, 0.6209], ["Si", 0.4577, 0.3595, 0.8065], ["O", 0.8403, 0.5834, 0.4866], ["O", 0.8632, 0.9757, 0.4567], ["Al", 0.0088, 0.1171, 0.3482], ["O", 0.6075, 0.5567, 0.5412], ["Al", 0.9681, 0.4598, 0.1611], ["Al", 0.1723, 0.3523, 0.6083], ["O", 0.0416, 0.592, 0.3997], ["Al", 0.8684, 0.0599, 0.5752], ["N", 0.4454, 0.4696, 0.3969], ["Al", 0.9068, 0.8434, 0.9283], ["O", 0.1759, 0.6118, 0.1266], ["O", 0.8316, 0.781, 0.0436], ["N", 0.0065, 0.968, 0.29], ["O", 0.3749, 0.4818, 0.0909], ["Al", 0.2301, 0.2357, 0.7927], ["O", 0.5823, 0.3396, 0.85], ["O", 0.79, 0.8835, 0.2635], ["Al", 0.717, 0.4363, 0.1078], ["O", 0.5204, 0.0578, 0.1514], ["O", 0.7129, 0.3781, 0.398], ["O", 0.3992, 0.4822, 0.8662], ["N", 0.5064, 0.8963, 0.9675], ["Si", 0.1693, 0.2892, 0.2245], ["N", 0.9966, 0.5122, 0.022], ["O", 0.1252, 0.9682, 0.0849], ["N", 0.9534, 0.6145, 0.222], ["Al", 0.3567, 0.9357, 0.9901], ["O", 0.8088, 0.9162, 0.8597], ["O", 0.1588, 0.7926, 0.244], ["Al", 0.0648, 0.444, 0.4075], ["O", 0.1428, 0.0108, 0.6714], ["O", 0.031, 0.9298, 0.8846], ["O", 0.5585, 0.2649, 0.2618], ["N", 0.4362, 0.7566, 0.7815], ["Si", 0.8937, 0.8995, 0.3493], ["O", 0.4207, 0.2441, 0.0892], ["Si", 0.5508, 0.8193, 0.8445], ["Si", 0.5081, 0.823, 0.4256], ["N", 0.1508, 0.1776, 0.3083], ["O", 0.5773, 0.5279, 0.999], ["N", 0.7474, 0.1859, 0.822], ["N", 0.5319, 0.912, 0.5341]]}, "run_times": ["r²SCAN and HSE06 on the channel's crystal in our DFT code (8 atoms): 28 s on 16 vCPUs (AMD EPYC).", "melt, quench and vibrations of the glass with PET-MAD, 6 runs (124 atoms): 3,126 to 3,215 s each on 4 vCPUs (AMD EPYC).", "r²SCAN relaxation of the glass in our DFT code, 6 runs (124 atoms): 217 to 723 s each on 16 vCPUs (AMD EPYC).", "levels of the glass in our DFT code, once with HSE06 and twice with dielectric-dependent PBE0, 6 runs (124 atoms): 172 to 326 s each on 16 vCPUs (AMD EPYC, Intel Xeon).", "melt and quench of the insulator on the channel with PET-MAD, 10 runs (272 atoms): 812 to 1,761 s each on 16 vCPUs (AMD EPYC, Intel Xeon).", "r²SCAN relaxation of the stack in our DFT code, 10 runs (272 atoms): 129 to 688 s each on 16 vCPUs (AMD EPYC, Intel Xeon)."]}